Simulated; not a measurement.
{"material": "amorphous InGaZnO₄", "defect": "F in place of O", "method": "These results are calculated by density functional theory, in the hybrid HSE06 unless a key names another functional. The film is modelled by 6 periodic cells, with no surface, which were chosen from 8 for a low energy and a wide gap. First the learned potential PET-MAD-S 1.6 quenched them from the melt at about 60 K/ps, with springs to keep hot anions from pairing. r²SCAN then aged each by keeping whichever of over 100 local disturbances lowered it, and r²SCAN+rVV10 relaxed it to zero stress. Plain r²SCAN then relaxed its atoms once more. Each site is a random O atom of a cell. The film only relaxes about the defect, and isn't melted or annealed with it, so an impurity that was there during growth may be bonded otherwise. Our plane-wave PAW DFT code relaxed each charge at fixed volume and spin, first in r²SCAN (500 eV) from distorted starts and from the neighbouring charges' structures, and then in HSE06 (450 eV) from the best of those, at the k-point (¼, ¼, ¼), with Γ too for the band edges. Spin–orbit coupling and zero-point motion are left out. Charged cells have Kumagai and Oba's correction, and vertical levels that of Gake et al., both in our own code, with the film's dielectric constants from perturbation theory in r²SCAN, at Γ in one to three of its cells.", "known_error": "In our tests, mostly on vacancies, H and main-group guests in oxides and nitrides, a site's thermodynamic level in HSE06 moved by 0.05 eV in VASP at the same structures (root mean square), by 0.2 in a cell four times as large, and by 0.2 with 60% more starts, which moved a mean of six sites by 0.1. Most hardly moved, and a few by 1 eV or more. Those starts moved HSE06's vertical levels by 0.4 eV, and formation energies in both HSE06 and r²SCAN by 0.2, apart from two sites in Si₃N₄. Where we compared them, HSE06's gaps of such cells lay from about 1.5 eV under measured ones (SiO₂ and AlN) to about 1 over (Nb₂O₅), so whether a level near an edge is in a real film's gap isn't settled.", "check_against_measurements": "In HSE06, eleven vertical levels in amorphous oxides were 0.9 eV from measured absorption, photoemission and detrapping energies (root mean square), which misses our bar of 0.6, though an absorption also has the attraction that these leave out. The error in a change was 1.2 eV, against 2.1 for predicting none. HSE06's thermodynamic levels in two silicate glasses failed against redox potentials in melts: under 80% of pairs were in order, and changes were worse than predicting none. A melt compensates each charge and these cells don't, and the errors follow the defect's charge, by about 1 eV for each unit.", "definitions": "A level is the Fermi level at which two relaxed charges are equal in energy, whatever barrier lies between them. A vertical level keeps the atoms of its first charge, and has no attraction between electron and hole. Each method's edges are its own highest filled and lowest empty levels of the same cell with nothing added. They can be tail states, and they and the film's own traps can lie on the miscoordinated atoms that a fast quench leaves. U is the level at which a charge gains an electron less that at which it loses one. It is given only at sites where every carrier is on or beside the defect, so its mean needn't be the difference of the mean levels. A carrier counts as spread if under about half of it lies in a sphere of 15 atoms' volume. So small a cell can't hold a shallow, hydrogen-like state. A state with no unpaired electron is spin-restricted. Each method has its own state of each charge, which is the lowest that it found, except that one with a spread carrier has to be 0.7 eV lower to count, and one with a carrier trapped elsewhere 0.5 eV. Charges that weren't tried can be lower, as the film itself can trap further carriers. A bond is any contact within 0.45 Å of the covalent radii's sum that no third atom bridges at over 80°. Formation energies have the Fermi level at the method's own valence edge, and exchange atoms with F₂ molecules and O₂ molecules. They leave out what the glass itself gained, where undoing the defect shows a gain. An atom's spin or share is that in its Voronoi cell.", "charges_tried": ["+1", "0", "−1"], "site": "3 of 6", "place_angstrom": [3.66, 4.84, 5.39], "bonds_of_the_O_that_was_there_in_r2scan": "In at 2.10, In at 2.19, In at 2.20, In at 2.21 Å", "the_host_cells_atoms_by_number_of_bonds_in_r2scan": {"Ga": {"4": 9, "5": 6}, "In": {"5": 5, "6": 10}, "O": {"3": 24, "4": 36}, "Zn": {"4": 10, "5": 5}}, "structure_before_relaxing_made_from_the_r2scan_host": {"lattice_angstrom": [[11.193, -0.262, -0.136], [-0.263, 10.803, -0.078], [-0.131, -0.079, 10.673]], "positions_angstrom": {"Ga1": [0.13, 7.38, 0.63], "Ga2": [2.57, 9.74, 6.59], "Ga3": [3.86, 1.04, 4.49], "Ga4": [5.54, 6.13, 0.78], "Ga5": [6.96, 1.76, 7.5], "Ga6": [9.32, 9.32, 11.38], "Ga7": [7.17, 3.53, 2.09], "Ga8": [4.3, 9.15, 3.38], "Ga9": [9.48, 0.46, 6.67], "Ga10": [1.56, 3.1, 3.45], "Ga11": [9.74, 8.74, 3.86], "Ga12": [3.21, 8.13, 0.65], "Ga13": [6.94, 7.1, 3.56], "Ga14": [5.36, 2.3, 10.32], "Ga15": [8.97, 8.47, 6.85], "In16": [2.09, 1.77, 6.79], "In17": [7.76, 2.2, 4.61], "In18": [4.68, 3.79, 7.03], "In19": [1.55, 6.71, 3.29], "In20": [4.29, 6.9, 5.77], "In21": [10.52, 3.91, 1.05], "In22": [4.56, 4.21, 3.6], "In23": [0.8, 10.43, 9.0], "In24": [10.08, 5.67, 8.34], "In25": [3.47, 1.12, 1.37], "In26": [7.38, 5.16, 6.05], "In27": [1.71, 4.87, 6.41], "In28": [4.36, 10.01, 8.98], "In29": [6.05, 9.75, 5.97], "In30": [10.47, 2.58, 8.89], "O31": [6.67, 5.79, 10.16], "O32": [5.87, 8.57, 9.52], "O33": [6.16, 5.68, 4.44], "O34": [0.9, 1.2, 2.87], "O35": [2.98, 0.22, 8.07], "O36": [9.38, 7.53, 10.98], "O37": [10.04, 7.03, 6.79], "O38": [8.85, 4.21, 4.88], "O39": [2.71, 8.86, 9.72], "O40": [5.22, -0.16, 4.45], "O41": [5.42, 5.82, 7.2], "O42": [2.51, 4.77, 2.8], "O43": [8.6, 4.72, 1.95], "O44": [9.15, 9.92, 8.02], "O45": [8.77, 7.16, 3.83], "O46": [5.62, 4.69, 1.85], "O47": [3.22, 7.77, 4.12], "O48": [0.42, 6.83, 9.6], "O49": [-0.2, 3.56, 3.12], "O50": [3.35, 2.34, 3.22], "O51": [8.77, 1.85, 7.92], "O52": [-0.13, 6.12, 1.99], "O53": [9.45, 4.27, 9.84], "O54": [0.45, 5.91, 4.91], "O55": [8.03, 5.49, 7.95], "O56": [7.86, 10.2, 0.2], "O57": [9.86, 1.55, 5.19], "O58": [4.2, 8.91, 6.79], "O59": [9.37, 9.59, 5.44], "O60": [5.9, 2.95, 8.68], "O61": [3.92, 3.08, 0.32], "O62": [7.15, 2.77, 0.35], "O63": [11.04, 4.04, 7.35], "O64": [5.83, 8.32, 4.36], "O65": [7.58, 0.6, 5.98], "O66": [0.3, 1.29, 7.91], "O67": [6.65, 3.17, 6.26], "O68": [9.58, 9.92, 2.47], "O69": [3.78, 6.37, 0.36], "O70": [10.19, 1.86, 0.18], "O71": [6.25, 0.13, 8.1], "O72": [2.97, 10.47, 2.74], "O73": [1.63, 8.0, 1.54], "O74": [8.46, 1.89, 2.61], "O75": [1.28, 3.08, 5.32], "O76": [-0.26, 9.97, 10.75], "O77": [1.03, 9.05, 7.35], "O78": [1.89, 1.07, 10.51], "O79": [2.33, 6.77, 6.89], "O80": [4.07, 2.02, 6.03], "O81": [2.71, 3.54, 7.93], "O82": [0.37, 8.59, 4.12], "O83": [4.63, 8.82, 1.57], "O84": [7.16, 8.22, 7.02], "O85": [6.14, 2.79, 3.45], "O86": [6.78, 7.31, 1.72], "O87": [5.08, 0.62, 0.07], "O88": [1.14, 3.99, 0.0], "O89": [2.34, 0.1, 5.33], "Zn90": [9.83, 5.36, 3.58], "Zn91": [2.28, 2.82, 9.67], "Zn92": [7.39, 9.79, 8.87], "Zn93": [10.49, 3.36, 5.53], "Zn94": [0.44, 1.03, 1.0], "Zn95": [2.74, 4.76, 0.84], "Zn96": [8.29, 6.26, 0.84], "Zn97": [6.44, 6.92, 8.48], "Zn98": [6.34, 9.05, 0.74], "Zn99": [7.48, 4.16, 9.4], "Zn100": [1.2, 10.24, 3.52], "Zn101": [8.39, 1.27, 0.77], "Zn102": [10.22, 1.29, 3.25], "Zn103": [0.48, 7.66, 5.94], "Zn104": [1.86, 7.53, 8.55], "F105": [3.66, 4.84, 5.39]}}, "gap_in_hse06_ev": 2.7, "gap_in_r2scan_ev": 1.5, "levels": [{"charges": "+1/0", "above_valence_edge_in_hse06_ev": null, "below_conduction_edge_in_hse06_ev": null, "notes_on_hse06": ["Here there is no value, as a carrier is spread over the cell at charge 0."]}, {"charges": "0/−1", "above_valence_edge_in_hse06_ev": null, "below_conduction_edge_in_hse06_ev": null, "notes_on_hse06": ["Here there is no value, as a carrier is spread over the cell at charge 0 and −1."]}], "states_in_hse06": [{"charge": "+1", "unpaired_electrons": 0, "lowest_of_the_charges_tried_at_fermi_levels": "throughout the gap", "formation_energy_in_hse06_ev": -3.44, "formation_energy_in_r2scan_ev": -2.55, "correction_included_in_hse06_ev": 0.13, "bonds_of_the_added_F": "In at 2.19, In at 2.33, In at 2.34, In at 2.38 Å", "unpaired_electrons_tried_in_either_method": [0], "starts": {"HSE06": 1, "r²SCAN": 7}, "largest_force_ev_per_angstrom": 0.008, "relaxed_positions_of_atoms_that_moved_over_0.15_angstrom": {"In27": [1.59, 4.9, 6.53], "O66": [0.39, 1.33, 8.02], "O79": [2.48, 6.66, 6.95]}}, {"charge": "0", "unpaired_electrons": 1, "carriers": "some spread over the cell", "bonds_of_the_added_F": "In at 2.18, In at 2.34, In at 2.35, In at 2.37 Å", "atoms_with_most_spin": [{"atom": "In30", "spin": 0.03, "from_the_added_atom_angstrom": 6.1, "bonds": "O at 2.06, O at 2.15, O at 2.17, O at 2.20, O at 2.20 Å"}], "unpaired_electrons_tried_in_either_method": [1], "starts": {"HSE06": 3, "r²SCAN": 10}, "largest_force_ev_per_angstrom": 0.019, "relaxed_positions_of_atoms_that_moved_over_0.15_angstrom": {"In27": [1.59, 4.9, 6.54], "O79": [2.51, 6.65, 6.97]}}, {"charge": "−1", "unpaired_electrons": 0, "carriers": "some spread over the cell", "bonds_of_the_added_F": "In at 2.18, In at 2.35, In at 2.35, In at 2.37 Å", "other_minima": [{"uncorrected_energy_over_this_in_hse06_ev": 0.73, "unpaired_electrons": 2}], "unpaired_electrons_tried_in_either_method": [0, 2], "starts": {"HSE06": 2, "r²SCAN": 17}, "largest_force_ev_per_angstrom": 0.014, "relaxed_positions_of_atoms_that_moved_over_0.15_angstrom": {"In27": [1.59, 4.9, 6.54], "O79": [2.52, 6.65, 6.97], "O84": [7.09, 8.13, 6.91]}}]}